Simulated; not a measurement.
{"formula": "Ca2TiTaO6", "space_group": "C2/m", "property": "altermagnetism and spin splitting", "method": {"name": "r²SCAN+U (U = 1.4 eV on Ti)", "program": "dft", "known_error": "Its classing of a given order agreed with a second analysis for all 137 antiferromagnets in our tests, so it is as sure as the calculated order and structure."}, "notes": ["In the calculated order, spins are opposed in half of the Ti–Ti pairs at 5.51 Å and in all at 5.57 Å. The real crystal's pattern can be another.", "The values leave out spin–orbit coupling.", "The remaining notes are on the crystal's structure and ground state.", "r²SCAN+U can choose the wrong magnetic order, or give one to a crystal that really has none.", "A U can give moments to a compound with one d electron that really has none, as it does the metal SrVO₃, and VO₂, whose ions really pair."], "caution": "The crystal's structure or ground state is in some doubt; see the notes after the results.", "values": {"is_altermagnet": false, "largest_spin_moment_within_a_sphere_μB": 0.65}, "structure": {"cell": {"a": 9.51, "b": 5.59, "c": 5.57, "beta": 126.03}, "sites": [["Ca", "4i", 0.25, 0, 0.7695], ["Ti", "2a", 0, 0, 0], ["Ta", "2d", 0, 0.5, 0.5], ["O", "4i", 0.2504, 0, 0.3496], ["O", "8j", 0.0551, 0.2539, 0.7984]], "relaxed_in": "r²SCAN+U (U = 1.4 eV on Ti)", "starting_structure": "a calculated one from the Alexandria database"}, "ground_state": {"method": "r²SCAN+U", "program": "dft", "energy_above_hull_meV_per_atom": 8, "magnetic_order": "antiferromagnetic"}, "notes_on_the_results": {"notes": ["It isn't an altermagnet, since a translation takes one spin's atoms to the other's, which makes the two spins' bands the same at every k-point. None of the orders that were searched is one.", "The remaining notes are on the crystal's structure and ground state.", "The crystal lies 8 meV per atom above another structure of this formula, one from the Materials Project in space group P2_1/m."]}}